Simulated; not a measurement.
{"step": "H in the O vacancy → the vacancy + H on a nearby anion, in a cell of charge +1", "site": "a vacancy of O", "place": "2.0 Å into the amorphous In₃GaZn₂O₈ from interface 2, amorphous In₃GaZn₂O₈ over amorphous HfO₂", "stack": "amorphous HfO₂ on amorphous In₃GaZn₂O₈", "series": ["the reactions of one O vacancy (at O133, a vacancy of O) in a stack of amorphous HfO₂ on amorphous In₃GaZn₂O₈, by the reagent", "the step H in the O vacancy → the vacancy + H on a nearby anion, in a cell of charge +1, at the O vacancy of amorphous In₃GaZn₂O₈ in a stack of amorphous HfO₂ on amorphous In₃GaZn₂O₈, by its depth at interface 2, amorphous In₃GaZn₂O₈ over amorphous HfO₂", "H in the O vacancy → the vacancy + H on a nearby anion, in a cell of charge +1, at the vacancy that O133 leaves in a stack of amorphous HfO₂ on amorphous InGa₃Zn₂O₈, and in stacks made from the same glass, by the channel's share of In among In and Ga"], "model": "The clean cell has 260 atoms and is 11.0 × 11.0 Å in the plane. It repeats 14 Å of amorphous In₃GaZn₂O₈ and 12 Å of amorphous HfO₂, with no vacuum. The periodic stack has 14 Å of amorphous In₃GaZn₂O₈ and 12 Å of amorphous HfO₂, with two abrupt interfaces and no hydrogen. Both glasses were melted and quenched together, with walls to keep their cations from mixing, on the learned potential NEP89, and then annealed on the learned potential PET-MAD, while a restraint kept the layers from polarising along the normal. This one was chosen from 8 that r²SCAN relaxed, by their energies, gaps, built-in fields and odd coordinations. It was quenched as InGaZnO₄, and In then replaced half of the Ga, evenly in depth and on the sites with more neighbours. r²SCAN aged it by keeping whichever of 812 local disturbances lowered it, and relaxed its atoms and its period at a fixed area. The glass rearranged on that replacement, with atoms moving by up to 2.3 Å, so a site may have other neighbours than in the InGaZnO₄ stack. The disorder of so small a cell leaves a built-in field of about 0.4 V/nm in the amorphous In₃GaZn₂O₈, in r²SCAN. It is one model of many possible local structures.", "method": "Plane-wave PAW DFT in our DFT code, with waves that fade out about a cutoff of 510 eV and end at 561, the one k-point (¼, ¼, ¼) and 0.01 eV of Gaussian smearing. A model of springs sketched routes for this step, with its possible partners and the sides from which they meet. A learned potential followed those, and proposed 4 routes. The meta-GGA r²SCAN took a single point at each one's top, and relaxed the ends of the lowest 2, with all atoms free in a fixed lattice. It ran a climbing-image nudged elastic band of five inner images on 1 of them. The screened hybrid HSE06 then relaxed that route's ends and band again. The values in the double range-separated hybrid HISS are single points on HSE06's structures. A charge's periodic images are removed by this study's own solution of Komsa and Pasquarello's model for layered dielectrics. A band edge is the bulk's in the same functional, lined up by the potential in its layer. Every functional's start, top and end were solved with a search for lower electronic states. This is one step at one site of one model, and another mechanism can be lower. The energies have no vibrations, tunnelling or temperature.", "known_errors": "Against 10 measured activation energies of H₂'s reaction with dangling bonds and of the H's loss, with zero-point terms, HSE06 was 0.35 eV off on average (16% of their size). That missed our marks, but beat predicting no change between like cases. The others' mean misses were: HISS 0.36 eV (17%), r²SCAN 0.39 eV (18%). At the Si and Ge of a channel, its barriers counted from H₂ in the gas were on average 0.33 eV too low (21%), and its energies to free an H atom 0.48 eV too high (18%). Some of the measured barriers count from H₂ dissolved in the oxide, which could move that first error by 0.1 eV (6%) either way. Those are all in Si, SiGe, SiC or SiO₂, and no other material's, passivant's or step's energy was checked. In 162 cases drawn at random, a wider search from another seed found a top over 0.1 eV lower in r²SCAN for 11, by up to 1.05 eV (65% of its barrier). In 124 cases, VASP's r²SCAN barrier on the same structures differed by 0.01 eV on average (0.9%).", "notes": ["In HSE06 and r²SCAN an atom over 5 Å away moves by over 0.4 Å between the ends, so the energies may include a change in the stack itself.", "In r²SCAN the program warned that an end may lie above its minimum, which would make the barrier from it too low.", "The two paths differ in whether Zn43–O245 changes, so some of the functionals' spread may come from that."], "conventions": "The reaction energy is the end's less the start's. Each is this route's own local minimum, with the reactants or the products side by side, and their lowest form can lie well under it. Atoms keep their numbers in the clean stack, but for added ones and the site's own H, which follow those, and z runs across the layers. Each near atom is given in one periodic image, so a bond may cross the cell's edge. An IAO charge is an atom's charge in our DFT code's intrinsic atomic orbitals. This thin cell's gap is wider than the bulk's, so it can hold a carrier on atoms that it would leave in a thick layer.", "bonds_in_HSE06": {"broken": ["Ga7–H261", "Ga10–O107", "Ga10–H261", "Zn53–O99", "O94–Hf141", "O98–Hf169", "Hf159–O199"], "formed": ["Ga7–Ga10", "Zn43–O245", "Zn49–O98", "Zn53–O67", "O92–Hf180", "O98–H261", "O99–Hf149", "O99–Hf162", "O107–Hf145", "Hf142–O199"]}, "barrier_eV": {"HSE06": 1.43, "HISS": 1.62, "r²SCAN": 1.36}, "reverse_barrier_eV": {"HSE06": 1.15, "HISS": 1.11, "r²SCAN": 1.2}, "reaction_energy_eV": {"HSE06": 0.28, "HISS": 0.51, "r²SCAN": 0.16}, "agreement_of_the_functionals": {"spread_of_the_barrier": "0.26 eV, or 18% of HSE06's barrier", "all_give_the_reaction_energy_one_sign": true}, "paths": {"HSE06": {"distance_along_it_angstrom": [0.0, 1.81, 3.44, 4.63, 5.64, 7.07, 8.42], "uncorrected_energy_eV": [0.0, 0.03, 1.46, 0.49, 0.54, 0.5, 0.32], "lengths_angstrom": {"Ga7–Ga10": [2.86, 2.84, 2.61, 2.48, 2.5, 2.5, 2.49], "Ga7–H261": [1.88, 1.89, 2.12, 2.76, 2.54, 2.5, 2.85], "Ga10–O107": [2.09, 2.1, 2.35, 2.62, 2.62, 2.62, 2.67], "Ga10–H261": [1.75, 1.72, 1.98, 2.73, 2.73, 3.09, 3.51], "In38–H261": [2.34, 2.35, 2.3, 2.39, 2.33, 2.41, 2.55], "Zn43–O245": [2.51, 2.53, 2.28, 2.26, 2.3, 2.26, 2.15], "Zn49–O98": [3.05, 2.94, 3.1, 3.04, 3.16, 2.53, 2.24], "Zn53–O67": [2.39, 2.32, 2.14, 2.13, 2.35, 2.22, 2.02], "Zn53–O99": [2.14, 2.18, 2.37, 2.41, 2.19, 2.44, 3.26], "O92–Hf180": [2.94, 2.39, 2.39, 2.45, 2.44, 2.42, 2.43], "O94–Hf141": [2.12, 2.12, 2.33, 2.3, 2.28, 2.42, 2.95], "O98–Hf169": [2.2, 2.19, 2.35, 2.47, 2.67, 3.31, 3.68], "O98–H261": [2.85, 2.85, 1.4, 0.97, 0.97, 0.97, 0.97], "O99–Hf149": [3.49, 3.57, 3.74, 3.65, 3.35, 3.09, 2.35], "O99–Hf162": [3.27, 3.38, 3.58, 3.55, 3.12, 2.8, 2.79], "O107–Hf145": [3.38, 3.37, 3.11, 2.83, 2.83, 2.84, 2.79], "Hf142–O199": [3.61, 2.31, 2.29, 2.34, 2.35, 2.36, 2.4], "Hf159–O199": [2.3, 3.7, 3.71, 3.68, 3.67, 3.67, 3.66]}}, "r²SCAN": {"distance_along_it_angstrom": [0.0, 1.05, 1.97, 3.01, 3.93, 5.33, 6.52], "uncorrected_energy_eV": [0.0, 0.03, 0.09, 1.39, 0.51, 0.37, 0.2], "lengths_angstrom": {"Ga7–Ga10": [2.85, 2.84, 2.81, 2.6, 2.5, 2.49, 2.49], "Ga7–H261": [1.86, 1.87, 1.86, 2.1, 2.45, 2.57, 2.87], "Ga10–O107": [2.1, 2.1, 2.2, 2.37, 2.63, 2.64, 2.68], "Ga10–H261": [1.74, 1.74, 1.67, 2.01, 2.68, 3.18, 3.53], "In38–H261": [2.3, 2.31, 2.38, 2.27, 2.31, 2.44, 2.56], "Zn49–O98": [3.06, 3.06, 3.08, 3.28, 3.08, 2.41, 2.21], "Zn53–O67": [2.42, 2.43, 2.43, 2.36, 2.36, 2.21, 2.03], "Zn53–O99": [2.14, 2.14, 2.14, 2.15, 2.19, 2.46, 3.23], "O92–Hf180": [2.92, 2.63, 2.4, 2.4, 2.41, 2.39, 2.4], "O94–Hf141": [2.12, 2.12, 2.14, 2.27, 2.29, 2.42, 2.89], "O98–Hf169": [2.23, 2.24, 2.31, 2.52, 2.76, 3.37, 3.68], "O98–H261": [2.83, 2.84, 2.6, 1.43, 0.98, 0.97, 0.98], "O99–Hf149": [3.4, 3.36, 3.32, 3.43, 3.3, 3.05, 2.38], "O99–Hf162": [3.13, 3.1, 3.05, 3.19, 3.03, 2.73, 2.72], "O107–Hf145": [3.38, 3.38, 3.26, 3.09, 2.83, 2.83, 2.78], "Hf142–O199": [3.57, 2.84, 2.3, 2.3, 2.34, 2.35, 2.37], "Hf159–O199": [2.38, 3.25, 3.67, 3.68, 3.67, 3.68, 3.68]}}}, "hydrogen's_vibrations_in_r²SCAN": {"moving_atoms_with_all_others_held": ["H261"], "harmonic_modes_per_cm": {"start": [640, 1195, 1341], "top": ["1289i", 923, 1270], "end": [691, 1006, 3469]}, "zero_point_energy_to_add_eV": {"barrier": {"H": -0.061, "D": -0.043}, "reverse_barrier": {"H": -0.184, "D": -0.13}, "reaction_energy": {"H": 0.123, "D": 0.087}}}, "rates": {"about": "Estimates as (kT/h) exp(−barrier/kT), with any zero-point term above, and with no entropy or tunnelling. They are for atoms that already lie as at that end, so the supply of a reactant isn't in them. A barrier under 0.15 eV has none, nor has a path with no top between its ends, or an end that is held or that lies over a dip. The isotope ratio is from the harmonic partition functions of the modes above. An error of 0.1 eV is a factor of 18 at 125 °C, and of 6 at 400 °C.", "forward at 125 °C": {"log10_per_second": {"HSE06": -4.4, "HISS": -6.8, "r²SCAN": -3.5}, "spread_in_decades": 3.3, "rate_over_that_with_D_for_every_moving_H": 1.8}, "forward at 400 °C": {"log10_per_second": {"HSE06": 2.9, "HISS": 1.5, "r²SCAN": 3.4}, "spread_in_decades": 1.9, "rate_over_that_with_D_for_every_moving_H": 1.6}, "reverse at 125 °C": {"log10_per_second": {"HSE06": 0.7, "HISS": 1.2, "r²SCAN": 0.1}, "spread_in_decades": 1.1, "rate_over_that_with_D_for_every_moving_H": 5.1}, "reverse at 400 °C": {"log10_per_second": {"HSE06": 5.9, "HISS": 6.2, "r²SCAN": 5.5}, "spread_in_decades": 0.7, "rate_over_that_with_D_for_every_moving_H": 2.7}}, "electrons_in_HSE06": {"gap of amorphous In₃GaZn₂O₈, eV": 2.26, "start": {"iao_charges": {"H261": -0.2, "Ga10": 0.96, "Ga7": 1.0, "Zn43": 1.48, "In38": 1.16, "O98": -0.83}}, "top": {"iao_charges": {"H261": 0.15, "Ga10": 0.74, "Ga7": 0.88, "Zn43": 1.48, "In38": 1.17, "O98": -0.81}, "localised orbitals over the valence edge of amorphous In₃GaZn₂O₈": [{"eV": 0.79, "spin": "both", "filling": 1.0, "largest_shares": {"H261": 0.2, "O98": 0.19, "Ga10": 0.12, "O107": 0.11}}]}, "end": {"iao_charges": {"H261": 0.37, "Ga10": 0.66, "Ga7": 0.77, "Zn43": 1.48, "In38": 1.16, "O98": -0.83}, "localised orbitals over the valence edge of amorphous In₃GaZn₂O₈": [{"eV": 1.03, "spin": "both", "filling": 1.0, "largest_shares": {"Ga10": 0.24, "Ga7": 0.16, "O107": 0.12, "O222": 0.05}}]}}, "ends_in_HSE06": {"start": [{"atom": "H261", "bonds_angstrom": {"Ga10": 1.746, "Ga7": 1.879}, "bond_angles_degrees": [103.9]}, {"atom": "Ga10", "bonds_angstrom": {"H261": 1.746, "O222": 1.833, "O233": 1.853, "O203": 1.865, "O107": 2.091}}, {"atom": "Ga7", "bonds_angstrom": {"O74": 1.824, "O107": 1.851, "O181": 1.863, "H261": 1.879, "O225": 1.915}}, {"atom": "Zn43", "bonds_angstrom": {"O69": 1.867, "O81": 1.913, "O228": 1.996}, "bond_angles_degrees": [106.8, 110.4, 134.3]}, {"atom": "In38", "bonds_angstrom": {"O98": 2.022, "O203": 2.065, "O134": 2.105, "O228": 2.2, "O62": 2.308}}, {"atom": "O98", "bonds_angstrom": {"In38": 2.022, "Hf148": 2.071, "Hf169": 2.204}, "bond_angles_degrees": [93.9, 109.5, 146.7]}], "end": [{"atom": "H261", "bonds_angstrom": {"O98": 0.97}}, {"atom": "Ga10", "bonds_angstrom": {"O222": 1.873, "O203": 1.876, "O233": 1.895, "Ga7": 2.491}, "bond_angles_degrees": [98.1, 98.9, 102.4, 103.3, 114.2, 140.0]}, {"atom": "Ga7", "bonds_angstrom": {"O74": 1.864, "O181": 1.938, "O107": 1.978, "O225": 2.06, "Ga10": 2.491}}, {"atom": "Zn43", "bonds_angstrom": {"O69": 1.895, "O81": 1.985, "O228": 2.052, "O245": 2.153}, "bond_angles_degrees": [89.3, 97.6, 100.8, 110.4, 126.0, 136.2]}, {"atom": "In38", "bonds_angstrom": {"O203": 2.05, "O134": 2.073, "O98": 2.154, "O228": 2.244, "O62": 2.32}}, {"atom": "O98", "bonds_angstrom": {"H261": 0.97, "In38": 2.154, "Zn49": 2.24, "Hf148": 2.315}, "bond_angles_degrees": [88.3, 97.9, 98.8, 102.7, 124.3, 138.0]}]}, "near_atoms_in_HSE06_angstrom": {"start": {"H261": [-0.44, -0.37, 0.79], "O98": [1.99, 0.17, -0.58], "Ga10": [-1.56, 0.88, 1.3], "Ga7": [-1.49, -1.49, -0.29], "In38": [1.46, 0.91, 1.22], "O74": [-0.1, -2.0, -1.36], "O203": [-0.16, 1.66, 2.25], "O86": [0.54, 0.75, -2.61], "Hf148": [1.62, -1.24, -2.05], "O62": [1.2, 2.69, -0.22], "O233": [-1.87, 2.27, 0.12], "O107": [-2.74, -0.15, -0.09], "Hf169": [2.19, 1.83, -2.02], "O181": [-1.57, -2.86, 0.98], "O222": [-2.71, 0.34, 2.62], "O228": [2.38, -0.63, 2.51], "O99": [3.02, -2.37, -1.19], "Zn43": [1.14, -2.15, 2.85], "Zn49": [3.66, -1.48, 1.37], "O94": [3.46, 0.24, -2.6], "O69": [-0.34, -1.46, 3.76], "O81": [1.38, -3.51, 1.52], "O134": [3.17, 2.01, 1.8], "In36": [-2.19, -2.13, 3.0], "Zn46": [2.84, -3.74, 0.14], "O110": [4.77, -0.26, 0.44], "Zn53": [4.54, -0.87, -1.37], "Hf145": [-3.54, -1.35, -3.15], "O67": [-4.88, 0.74, -2.17], "O245": [1.26, -4.08, 4.45], "Hf149": [1.88, -5.43, -2.4], "Hf141": [4.96, 1.06, -3.86], "Hf162": [5.29, -3.85, -3.0], "O199": [2.83, 3.49, -6.74], "Hf142": [-5.05, 3.98, -4.99], "Hf159": [1.36, 2.6, -8.28], "O92": [4.58, -3.1, -7.14], "Hf180": [3.65, 5.15, -7.63]}, "top, those over 0.1 Å from the start": {"H261": [0.0, 0.0, 0.0], "O98": [1.34, 0.13, -0.37], "Ga10": [-1.46, 0.78, 1.09], "Ga7": [-1.56, -1.4, -0.34], "In38": [1.48, 0.83, 1.55], "O74": [-0.22, -2.0, -1.44], "O62": [1.05, 2.79, -0.2], "O233": [-1.97, 2.26, 0.07], "O107": [-3.04, -0.22, -0.32], "Hf169": [1.99, 1.86, -1.82], "O181": [-1.62, -2.76, 0.97], "O222": [-2.66, 0.25, 2.44], "O228": [2.47, -0.73, 2.58], "O99": [2.87, -2.2, -0.88], "Zn43": [1.22, -2.25, 3.02], "Zn49": [3.49, -1.55, 1.09], "O94": [3.23, 0.26, -2.38], "O81": [1.29, -3.55, 1.58], "In36": [-2.2, -1.98, 2.95], "Zn46": [2.69, -3.81, 0.17], "O110": [4.67, -0.18, 0.47], "Zn53": [4.63, -0.68, -1.39], "O67": [-5.07, 0.82, -2.2], "Hf141": [4.77, 1.12, -3.89], "O199": [3.58, 4.04, -6.0], "Hf142": [-5.31, 4.02, -5.12], "Hf159": [1.26, 2.51, -8.46], "O92": [4.56, -3.27, -7.12], "Hf180": [3.99, 5.43, -7.5]}, "end, those over 0.1 Å from the start": {"H261": [1.16, -1.64, 0.47], "O98": [1.79, -1.01, 0.11], "Ga10": [-1.42, 0.62, 1.22], "Ga7": [-1.59, -1.39, -0.25], "In38": [1.47, 0.75, 1.32], "O74": [-0.24, -1.99, -1.39], "O203": [-0.17, 1.53, 2.27], "O86": [0.45, 0.87, -2.46], "Hf148": [1.61, -1.62, -2.12], "O62": [1.2, 2.44, -0.25], "O233": [-1.85, 2.03, 0.02], "O107": [-3.25, -0.34, -0.47], "Hf169": [2.15, 1.88, -2.15], "O181": [-1.68, -2.96, 0.89], "O222": [-2.73, 0.3, 2.52], "O228": [2.39, -0.7, 2.76], "O99": [2.77, -3.17, -1.58], "Zn43": [1.21, -2.35, 3.09], "Zn49": [3.55, -1.5, 1.41], "O94": [3.01, -0.02, -2.12], "O81": [1.29, -3.57, 1.53], "O134": [3.1, 1.92, 1.81], "Zn46": [2.8, -3.9, 0.22], "O110": [4.66, -0.22, 0.53], "Zn53": [4.7, -0.55, -1.35], "Hf145": [-3.63, -1.32, -3.05], "O67": [-5.08, 0.79, -2.25], "Hf149": [1.87, -5.2, -2.35], "Hf141": [4.95, 1.16, -4.0], "Hf162": [5.13, -3.82, -2.92], "O199": [3.54, 4.05, -5.99], "Hf142": [-5.23, 4.11, -5.1], "Hf159": [1.27, 2.55, -8.44], "O92": [4.54, -3.24, -7.11], "Hf180": [3.96, 5.44, -7.5]}}, "run_times": ["r²SCAN relaxation in our DFT code (260 atoms): 135 s on 16 vCPUs (AMD EPYC).", "r²SCAN single point with a search for lower states in our DFT code, 4 runs (260 atoms): 209 to 378 s each on 32 vCPUs (AMD EPYC, Intel Xeon).", "sketches of the reaction's routes from a model of springs: 5 s on 2 vCPUs (AMD EPYC).", "searches for saddles and their ends with a learned potential, and not DFT (260 atoms): 55 s on one shared H100.", "r²SCAN single point in our DFT code, 4 runs (260 atoms): 73 to 93 s each on 16 vCPUs (AMD EPYC, Intel Xeon).", "r²SCAN relaxation of a reaction's end in our DFT code, 4 runs (260 atoms): 171 to 386 s each on 16 vCPUs (AMD EPYC, Intel Xeon).", "r²SCAN elastic band in our DFT code (260 atoms): 1,294 s on 32 vCPUs (Intel Xeon).", "HSE06 relaxation in our DFT code (260 atoms): 35 s on one H200.", "HSE06 single point with a search for lower states in our DFT code (260 atoms): 1,199 s on 32 vCPUs (AMD EPYC).", "HSE06 relaxation of a reaction's end in our DFT code, 2 runs (260 atoms): 24 to 27 s each on one H200.", "HSE06 elastic band in our DFT code (260 atoms): 151 s on one H200.", "HSE06 single point with a search for lower states in our DFT code, 3 runs (260 atoms): 60 to 66 s each on one H200.", "HISS single point with a search for lower states in our DFT code, 3 runs (260 atoms): 86 to 89 s each on one H200.", "HISS single point with a search for lower states in our DFT code (260 atoms): 1,479 s on 32 vCPUs (AMD EPYC).", "r²SCAN displacements of hydrogen in our DFT code, 3 runs (260 atoms): 313 to 373 s each on 16 vCPUs (AMD EPYC)."]}